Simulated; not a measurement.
{"formula": "Gd2Be2GeO7", "space_group": "P-42_1m", "property": "electronic permittivity and Born charges", "method": {"name": "HSE06 perturbation theory, with the ions held, on the structure from r²SCAN, in its magnetic order and averaged over that order's domains", "program": "dft", "known_error": "In our tests of HSE06 on 15 magnetic insulators, beside four in which it gave no value or didn't finish, the electronic permittivity was typically 6% from the measured one, and no crystal's mean error was much over 10%, except in two compounds of Eu, whose values were 20 and 51% too high."}, "notes": ["The indices and the reflectance, at normal incidence, hold well below the gap and above the vibrations, and the polarisability is by Clausius and Mossotti's relation. A single permittivity is a mean over directions, and the single index and the reflectance follow from the mean electronic permittivity. The principal indices are listed lowest first, and the birefringence is their spread.", "Tensors have x along a and y in the plane of a and b, and a Born tensor is that of the atom at its site's listed position, with a row for each direction of the field. An element's sites are numbered in the structure's order.", "The structure's stability wasn't tested in HSE06.", "The remaining notes are on the crystal's structure and ground state.", "The gap in r²SCAN is typically 20 to 30% too narrow, by our tests.", "r²SCAN can choose the wrong magnetic order, or give one to a crystal that really has none."], "caution": "The crystal's structure or ground state is in some doubt; see the notes after the results.", "structure": {"cell": {"a": 7.464, "c": 4.826}, "sites": [["Gd", "4e", 0.1588, 0.6588, 0.4957], ["Be", "4e", 0.3653, 0.8653, 0.0451], ["Ge", "2a", 0, 0, 0], ["O", "2c", 0, 0.5, 0.8203], ["O", "4e", 0.3577, 0.8577, 0.7181], ["O", "8f", 0.08, 0.1719, 0.7889]], "relaxed_in": "r²SCAN", "starting_structure": "a measured one from the Crystallography Open Database"}, "values": {"electronic_permittivity": 3.49, "refractive_index": 1.87, "principal_refractive_indices": [1.84, 1.881, 1.881], "birefringence": 0.042, "reflectance_below_the_gap": 0.092, "electronic_polarisability_Å3_per_formula_unit": 14.6, "electronic_permittivity_tensor": [[3.54, 0, 0], [0, 3.54, 0], [0, 0, 3.38]], "born_charges_e": [{"site": "Gd", "mean": 3.83, "tensor": [[3.97, 0.39, -0.08], [0.39, 3.97, -0.08], [-0.29, -0.29, 3.54]]}, {"site": "Be", "mean": 1.82, "tensor": [[1.7, -0.04, -0.03], [-0.04, 1.7, -0.03], [0.15, 0.15, 2.05]]}, {"site": "Ge", "mean": 3.43, "tensor": [[3.45, 0.1, 0], [-0.1, 3.45, 0], [0, 0, 3.39]]}, {"site": "O1", "mean": -2.17, "tensor": [[-2.15, 0.03, 0], [0.03, -2.15, 0], [0, 0, -2.2]]}, {"site": "O2", "mean": -2.23, "tensor": [[-2.2, -0.26, -0.01], [-0.26, -2.2, -0.01], [-0.01, -0.01, -2.3]]}, {"site": "O3", "mean": -2.02, "tensor": [[-1.98, -0.19, 0.26], [-0.12, -2.15, 0.21], [0.24, 0.28, -1.94]]}]}, "ground_state": {"method": "r²SCAN", "program": "dft", "energy_above_hull_meV_per_atom": 0, "magnetic_order": "antiferromagnetic", "kind_of_order_is_decided_in_this_method": false}, "notes_on_the_results": {"notes": ["The remaining notes are on the crystal's structure and ground state.", "The magnetic order is undecided, since the lowest states are too close to rank with confidence."]}, "run_times": {"this_property": ["HSE06 single point (24 atoms, 8 k-points, spin-polarised): 48 s on 16 vCPUs (Intel Xeon).", "HSE06 DFPT permittivity and Born charges with their ground state (24 atoms, 8 k-points, further k-points of its own for the field's response, spin-polarised): 8.0 min on 16 vCPUs (AMD EPYC).", "Together these used 2.3 vCPU-hours."]}}